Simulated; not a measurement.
{"formula": "GeV2O4F2", "space_group": "Pnma", "property": "lattice thermal conductivity", "of": {"temperature_K": 300}, "method": {"name": "the phonons' Boltzmann equation with three-phonon, four-phonon and isotope scattering but none by spins, and wave-like tunnelling between branches, on forces from r²SCAN+U", "program": "The DFT code, phono3py 4.13 and FourPhonon 1.3, with our own scripts for the force constants", "known_error": "Our test against measurement left out runs that failed such a check."}, "notes": ["Those differ slightly, which adds to the error of any difference between the runs, and can by itself fail a check.", "The forces are those of the antiferromagnetic state that was calculated, at 0 K. Heat that the spins carry is left out, and so is their scattering of phonons. That scattering would lower the lattice's part, above all where the spins are disordered. In our test at 300 K, MnF₂, MnO and MnTe, and NiO and Fe₂O₃ with a U, came out at 0.7 to 1.4 times their measured conductivities, but Cr₂O₃ at 3.4 times.", "An element's sites are numbered in the order in which the structure lists them.", "Wavevectors q are in the reciprocal axes of the conventional cell.", "The remaining notes are on the crystal's structure and ground state.", "In our tests on oxides, the gap in r²SCAN with a U missed measured ones by 0.5 eV on average, and was about as often too wide as too narrow.", "r²SCAN+U can choose the wrong magnetic order, or give one to a crystal that really has none."], "caution": "Some of these results are doubtful; see the notes after them.", "structure": {"cell": {"a": 9.4, "b": 8.972, "c": 4.9}, "sites": [["Ge", "4c", 0.058, 0.25, 0.102], ["V", "8d", 0.1302, 0.5849, 0.4106], ["O", "4c", 0.2418, 0.25, 0.0528], ["O", "4c", 0.4662, 0.25, 0.7136], ["O", "8d", 0.0048, 0.0909, 0.2871], ["F", "8d", 0.2523, 0.5633, 0.0891]], "relaxed_in": "r²SCAN+U (U = 1 eV on V)", "starting_structure": "a measured one from the Crystallography Open Database"}, "values": {"conductivity_W_per_m_K": null}, "ground_state": {"method": "r²SCAN+U", "program": "dft", "energy_above_hull_meV_per_atom": 0, "magnetic_order": "antiferromagnetic"}, "notes_on_the_results": {"notes": ["The conductivity isn't settled, since the fitted force constants miss the cubic forces by 25.4%, where the limit is 25%. That is a failure of the fit, which in a magnet or a metal can come of the electrons changing their state as the atoms move.", "The solution itself came to 9.16 W/(m K), as a mean over directions. That and the figures below may be far off, and count as no values. The force constants were fitted to the forces in 40 randomly displaced supercells, with Born charges found by perturbation theory with PBEsol+U, on the crystal as relaxed in that, with a U of 2.4 eV on V.", "By direction, the solution came to 10.3 W/(m K) along a, 8.63 along b and 8.54 along c.", "The heat capacity is 2.69 MJ/(m³ K). In displacements as large as classical thermal motion's, the cubic forces are 16% of the harmonic ones. The strongest bonds set that figure, which says little of a loosely held atom. Over all the modes, most of which carry little heat, the phonons' widths are on average 1.4% of their frequencies. Four-phonon collisions make 4% of the scattering of those that carry the heat.", "Half of the heat is carried by phonons below 67 cm⁻¹, and nine tenths below 171, in a spectrum that reaches 820 and whose widest gap runs from 606 to 689. Half is carried by free paths of over 66 nm, in modes that hold 0.61% of the heat capacity. Half is carried by phonons that are faster than 3.6 km/s, and half by those that live longer than 15 ps. These medians follow whichever modes still carry the heat, so more scattering can raise them.", "By frequency, in steps of 50 cm⁻¹ from zero, the shares of the heat are 34, 42, 13, 3, 3 and 1%, with 4% above 300. By branch, counted from the lowest at each wavevector, the first 6 carry 29, 22, 24, 4, 5 and 1%, and the other 102 together 16%.", "These are the 8 modes with the largest shares of the heat on this mesh of 175 wavevectors, each with its number of equivalent wavevectors, its frequency, speed and lifetime, and their joint share: branch 3 at q = (1/5, 0, 0), ×2, 49 cm⁻¹, 6.8 km/s, 56 ps, 5.3%; branch 1 at q = (1/5, 1/5, 0), ×4, 37 cm⁻¹, 3.6 km/s, 75 ps, 3.8%; branch 3 at q = (0, 1/5, 0), ×2, 46 cm⁻¹, 6.0 km/s, 36 ps, 2.9%; branch 3 at q = (1/5, 1/5, 0), ×4, 68 cm⁻¹, 6.3 km/s, 19 ps, 2.9%; branch 3 at q = (0, 0, 1/7), ×2, 58 cm⁻¹, 5.7 km/s, 27 ps, 2.7%; branch 1 at q = (1/5, 0, 0), ×2, 29 cm⁻¹, 4.0 km/s, 78 ps, 2.5%; branch 2 at q = (1/5, 1/5, 1/7), ×8, 54 cm⁻¹, 3.8 km/s, 22 ps, 2.5%; branch 3 at q = (1/5, 0, 1/7), ×4, 79 cm⁻¹, 6.0 km/s, 15 ps, 2.5%. The modes nearest Γ also stand for the longer waves that the mesh misses, so their shares, and those of the lowest frequencies, depend on the mesh.", "It would be 4% higher without four-phonon scattering, 1% higher with one isotope of each element, and the same by relaxation times. Tunnelling between modes gives 7% of it, or 0.62 W/(m K), which is left out of the shares of the heat above. Our own correction for the longest sound waves, which phono3py's mesh samples poorly, gives 16% of the conductivity. In grains of 100 nm, whose walls scatter every phonon, it is 5.50 W/(m K), or 60% as much. That includes 0.62 W/(m K) of tunnelling, which was calculated again with the walls' scattering added to the modes' widths. Of the heat in those grains, tunnelling aside, half is carried below 86 cm⁻¹ and nine tenths below 242, and the lowest three branches carry 61%. With tunnelling, the conductivity within such a grain is 5.69 W/(m K) along a, 5.34 along b and 5.47 along c. Tunnelling isn't calculated again for the mean values without four-phonon scattering and with one isotope of each element, but is held at 0.62 W/(m K).", "By the fitted force constants, the lowest optical mode at Γ is 101 cm⁻¹, with 68% of its kinetic energy on F and 17% on V; and the lowest mode of the waves that double the cell, at q = (1/2, 0, 0), is 68 cm⁻¹, moving the atoms mostly along b, with 37% of its kinetic energy on V, 25% on Ge, 22% on O (11% on O3) and 16% on F. A mode can be low because its atoms are heavy, so these shares needn't show which atom is held most loosely.", "A separate calculation of its harmonic spectrum, by frozen waves, found no imaginary mode at its own wavevectors."]}, "run_times": {"this_property": ["Drawing of randomly displaced supercells: 3 s on 4 vCPUs (Intel Xeon).", "r²SCAN+U single point, 4 runs (spin-polarised): from 4.1 min (108 atoms, 2×2×2 k-mesh) to 7.0 min (180 atoms, 4 k-points) on 16 vCPUs (AMD EPYC), summing to 23 min.", "r²SCAN+U single point, 38 runs (spin-polarised): from 2.1 min (108 atoms, 2×2×2 k-mesh) to 15 min (180 atoms, 9 k-points) on 16 vCPUs (AMD EPYC), summing to 4.2 h.", "r²SCAN+U single point, with its SCF unconverged, 2 runs (spin-polarised): 22 min (108 atoms, 2×2×2 k-mesh) and 22 min (144 atoms, 4 k-points) on 16 vCPUs (AMD EPYC).", "r²SCAN+U single point, 2 runs (spin-polarised): 41 min (108 atoms, 2×2×2 k-mesh) and 65 min (144 atoms, 4 k-points) on 32 vCPUs (Intel Xeon).", "PBEsol+U single point, 2 runs (36 atoms, 24 k-points, spin-polarised): 39 to 61 s each on 4 vCPUs (AMD EPYC).", "PBEsol+U single point (36 atoms, 90 k-points, spin-polarised): 71 s on 16 vCPUs (AMD EPYC).", "PBEsol+U search for the lowest filling of the orbitals (36 atoms, 12 k-points, spin-polarised, light settings): 2.9 min on 4 vCPUs (AMD EPYC).", "PBEsol+U relaxation (36 atoms, 24 k-points, spin-polarised, 6 steps): 39 s on 16 vCPUs (AMD EPYC).", "PBEsol+U single point with band energies, 2 runs (36 atoms, 90 k-points, spin-polarised): 41 s (bands at 4 k-points) and 84 s (bands at 54 k-points) on 16 vCPUs (AMD EPYC).", "PBEsol+U DFPT permittivity and Born charges with their ground state (36 atoms, 54 k-points, 96-point k-mesh for the field's response in a reduced basis, spin-polarised): 7.5 min on 32 vCPUs (AMD EPYC).", "phono3py and FourPhonon, phonon Boltzmann transport with three-phonon scattering and randomly sampled four-phonon processes, after a fit of force constants to given forces (36 atoms, 175 three-phonon q-points): 5.2 min on 16 vCPUs (AMD EPYC).", "Together these used 148 vCPU-hours."]}}